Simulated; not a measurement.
{"formula": "La2NiN3", "space_group": "Immm", "property": "magnetocrystalline anisotropy and orbital moments", "method": {"name": "r²SCAN with spin–orbit coupling, in the projected form, by second variation, summed by tetrahedra", "program": "dft", "known_error": "On 20 ferromagnetic metals in our tests, given their measured structures and orders, it had the measured easy direction for 16 and the anisotropy constant within a factor of two for 10, but another order can reverse its sign. r²SCAN has no unique form for spins that can tilt. On 60 random magnets with small cells, in the DFT code but with smearing, older PAW data and coarser k-meshes, the spin–orbit part in its multicollinear form, which we trust less, differed from the projected form's by a median of 21%, and had the other sign for 6. In the projected form, second variation came within 10% of self-consistent runs for 56 of the 58 of those that had both."}, "notes": ["The anisotropy is for 0 K, and includes the dipolar energy. We haven't tested the orbital moments against measurements.", "An element's sites are numbered as they come in the structure.", "The remaining notes are on the crystal's structure and ground state.", "r²SCAN can give a metal moments that are too large, or that the real one lacks, and can choose the wrong order."], "values": {"anisotropy_constant_MJ_per_m3": 0.11, "anisotropy_energy_meV_per_magnetic_atom": 0.063, "easy_axis": "c", "hard_axis": "b", "direction_is_clear_of_the_k_point_error": true, "spin_magnetisation_T": 0.13, "orbital_moments_μB": {"spins along c": {"Ni": 0.026, "N1": 0.002}, "spins along a": {"Ni": 0.013, "N1": 0.007}}}, "structure": {"cell": {"a": 3.722, "b": 3.737, "c": 12.699}, "sites": [["La", "4i", 0, 0, 0.3523], ["Ni", "2a", 0, 0, 0], ["N", "2d", 0.5, 0, 0.5], ["N", "4i", 0, 0, 0.1591]], "relaxed_in": "r²SCAN", "starting_structure": "a calculated one, made by putting other elements into a structure from the Materials Project or the Crystallography Open Database and relaxing it with the learned potential PET-OMat"}, "ground_state": {"method": "r²SCAN", "program": "dft", "energy_above_hull_meV_per_atom": 23, "magnetic_order": "ferromagnetic"}, "notes_on_the_results": {"notes": ["Spin–orbit coupling is added to the collinear state by second variation. In r²SCAN the spin moments within atomic spheres are Ni 0.38, N1 0.41, N2 0.07 μB. The magnetic atoms are taken to be those of Ni.", "The easiest direction is c. Spins along a cost 0.063 meV per magnetic atom more, and along b, the hardest, 0.157. The barrier between the first two is K = 0.115 MJ/m³, to within about 0.014 from the k-points and how they are summed.", "In meV per magnetic atom, the energy along a less that along c is made of +0.047 from spin–orbit coupling in second variation with smearing, +0.016 from removing the smearing and +0.000 from the dipolar fields between the atoms (without a sample's shape). Half the change in each element's spin–orbit energy is La −0.033, Ni +0.077, N −0.001. That splits what two elements cause together equally between them, and would add up to the first part if second order were exact.", "Orbital moments are means over a site's atoms, projected on orthogonalised (Löwdin) atomic orbitals, in second variation, and positive where parallel to the atom's spin.", "The anisotropy field 2|K|/M would be 2.15 T and the hardness 2.84, but no field, magnetic hardness or energy product is given as a value where μ₀M is under 0.2 T.", "The dipolar part is summed over the spin density of the run without spin–orbit coupling. It leaves out each atom's field on itself, taking an atom to be all the points that lie nearest to it. With touching spheres as the atoms, it would be +0.002 meV per magnetic atom, in place of +0.000.", "In its projected form, r²SCAN sees the spin density only along the direction that is being tested, so a tilt of the spins away from that direction has no exchange field.", "The finest k-mesh has 4,096 points. The directions' energies are summed on it by tetrahedra, which have no smearing but converge more slowly with the k-mesh. The density, the spin and orbital moments and the elements' shares have a Gaussian smearing of 0.1 eV. The PAW data and the cutoff, of 561 eV, are the defaults of the DFT code."]}, "run_times": {"this_property": ["r²SCAN single point (6 atoms, 512 k-points, spin-polarised): 21 s on 4 vCPUs (Intel Xeon).", "NumPy and SciPy, dipolar sum over the spin density: 2 s on 4 vCPUs (Intel Xeon).", "r²SCAN single point with force-theorem magnetic anisotropy, continued from the converged state, 2 runs (6 atoms, 512 k-points, spin-polarised): 45 s and 2.5 min (4,096-point k-mesh for the non-self-consistent bands) on 4 vCPUs (Intel Xeon).", "Together these used 15 vCPU-minutes."]}}